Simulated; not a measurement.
{"formula": "NaYSiO4", "space_group": "Pnma", "property": "effective masses", "method": {"name": "r²SCAN without spin–orbit coupling or phonons, as the bare bands' conductivity masses, averaged over each edge's carriers at 300 K", "program": "The DFT code and BoltzTraP2 26.3.1", "known_error": "We have no test on bands as narrow as its holes', whose masses depend strongly on the functional, and whose real carriers often hop as small polarons, while in our tests the electrons' masses of 12 semiconductors were 8% off HSE06's."}, "notes": ["A carrier's mass is the harmonic mean over directions.", "The distance to the next band is the least at one k-point, among the states within 0.1 eV of the edge.", "Values are capped at 50 mₑ. A heavier mass is only rough, and the interpolation's noise can make it far too light.", "Coordinates of k are in the reciprocal axes of the conventional cell.", "The remaining notes are on the crystal's structure and ground state.", "The gap in r²SCAN is typically 20 to 30% too narrow, by our tests."], "caution": "The crystal's structure or ground state is in some doubt; see the notes after the results.", "structure": {"cell": {"a": 11.157, "b": 6.413, "c": 5.125}, "sites": [["Na", "4a", 0, 0, 0], ["Y", "4c", 0.2197, 0.25, 0.499], ["Si", "4c", 0.401, 0.25, 0.9367], ["O", "4c", 0.038, 0.25, 0.6698], ["O", "4c", 0.388, 0.25, 0.2498], ["O", "8d", 0.1704, 0.552, 0.2971]], "relaxed_in": "r²SCAN", "starting_structure": "a measured one from the Crystallography Open Database"}, "values": {"electron_mass_mₑ": 0.54, "electron_masses_by_direction_mₑ": {"along c": 0.54, "along b": 0.54, "along a": 0.55}, "electron_density_of_states_mass_mₑ": 0.54, "effective_density_of_conduction_states_at_300_K_per_cm3": 9.8e+18, "conduction_bottom_at": "Γ", "distance_to_the_next_conduction_band_eV": 0.85, "hole_mass_mₑ": 3.3, "hole_masses_by_direction_mₑ": {"along b": 1.6, "along c": 3.9, "along a": "over 50"}, "hole_density_of_states_mass_mₑ": 6.7, "effective_density_of_valence_states_at_300_K_per_cm3": 4.4e+20, "valence_top_at": "zone-boundary point k = (0.5, 0, 0.5)", "distance_to_the_next_valence_band_eV": 0.0}, "ground_state": {"method": "r²SCAN", "program": "dft", "energy_above_hull_meV_per_atom": 0, "magnetic_order": "none"}, "notes_on_the_results": {"notes": ["Holes, whose edge lies at the zone-boundary point k = (0.5, 0, 0.5): 1.56 mₑ along b, 3.88 along c and 57 along a, with a harmonic mean of 3.28. Their density-of-states mass, with all bands and valleys, is 6.75 mₑ. Two bands meet at the edge.", "The remaining notes are on the crystal's structure and ground state.", "The crystal's relaxation began in space group Pna2_1 with 28 atoms in the primitive cell, and ended within 0.03 Å of the higher symmetry of space group Pnma.", "Learned potentials relaxed some other structures of this formula and put them higher, and DFT didn't calculate them, so one may still be lower."]}, "run_times": {"this_property": ["r²SCAN single point with band energies, 5 runs (28 atoms, 24 k-points): from 17 s (bands at 36 k-points) to 50 s (bands at 320 k-points) on 16 vCPUs (AMD EPYC), summing to 3.2 min.", "r²SCAN single point with band energies, 2 runs (28 atoms, 24 k-points): 15 s (bands at 1 k-point) and 22 s (bands at 4 k-points) on 4 vCPUs (AMD EPYC).", "BoltzTraP2, band interpolation and Boltzmann transport (28 atoms, 10 bands, 438 irreducible k-points): 11 s on 4 vCPUs (AMD EPYC).", "Together these used 55 vCPU-minutes."]}}